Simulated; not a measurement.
{"formula": "La3Cu2Ga4", "space_group": "Cm", "property": "electric field gradients and quadrupole couplings", "method": {"name": "r²SCAN", "program": "dft", "known_error": "In our tests on 74 crystals, 83 quadrupole couplings of various elements lay typically 10% from the measured ones, and within 25% four times in five, though small ones can be far off."}, "notes": ["The gradients are for atoms at rest. Vzz is the tensor's principal value of largest size. A coupling is the size of eQVzz/h, for the isotope's tabulated quadrupole moment Q (Stone, IAEA, INDC(NDS)-0833, 2021). A site's number counts its element's sites in the structure's order."], "caution": "Some of these results are doubtful; see the notes after them.", "structure": {"cell": {"a": 10.908, "b": 4.546, "c": 16.759, "beta": 108.43}, "sites": [["La", "2a", 0, 0, 0], ["La", "2a", 0.0262, 0, 0.4813], ["La", "2a", 0.3274, 0, 0.6562], ["La", "2a", 0.3656, 0, 0.1429], ["La", "2a", 0.666, 0, 0.3392], ["La", "2a", 0.6961, 0, 0.8075], ["Cu", "2a", 0.2518, 0, 0.9422], ["Cu", "2a", 0.5869, 0, 0.6101], ["Cu", "2a", 0.7636, 0, 0.5292], ["Cu", "2a", 0.915, 0, 0.2737], ["Ga", "2a", 0.0346, 0, 0.6672], ["Ga", "2a", 0.1009, 0, 0.2049], ["Ga", "2a", 0.3261, 0, 0.4757], ["Ga", "2a", 0.3631, 0, 0.3293], ["Ga", "2a", 0.4306, 0, 0.8686], ["Ga", "2a", 0.6701, 0, 0.1468], ["Ga", "2a", 0.6976, 0, 0.9962], ["Ga", "2a", 0.9991, 0, 0.8109]], "relaxed_in": "r²SCAN", "starting_structure": "a guess, made by putting other elements into another crystal's structure, and relaxing or resizing it with learned potentials"}, "values": {"sites": {"La1": {"Vzz_1e21_V_per_m2": 7.44, "asymmetry": 0.25, "isotope": "139La", "quadrupole_coupling_size_MHz": 37.1, "highest_NQR_line_MHz": 7.9}, "La2": {"Vzz_1e21_V_per_m2": 8.09, "asymmetry": 0.08, "isotope": "139La", "quadrupole_coupling_size_MHz": 40.3, "highest_NQR_line_MHz": 8.63}, "La3": {"Vzz_1e21_V_per_m2": 7.46, "asymmetry": 0.35, "isotope": "139La", "quadrupole_coupling_size_MHz": 37.1, "highest_NQR_line_MHz": 7.86}, "La4": {"Vzz_1e21_V_per_m2": 10.1, "asymmetry": 0.14, "isotope": "139La", "quadrupole_coupling_size_MHz": 50.3, "highest_NQR_line_MHz": 10.8}, "La5": {"Vzz_1e21_V_per_m2": 9.28, "asymmetry": 0.18, "isotope": "139La", "quadrupole_coupling_size_MHz": 46.2, "highest_NQR_line_MHz": 9.87}, "La6": {"Vzz_1e21_V_per_m2": 10.2, "asymmetry": 0.15, "isotope": "139La", "quadrupole_coupling_size_MHz": 51.0, "highest_NQR_line_MHz": 10.9}, "Cu1": {"Vzz_1e21_V_per_m2": 3.29, "asymmetry": 0.56, "Vzz_axis": "at 82° to its shortest bond (to Ga)", "isotope": "63Cu", "quadrupole_coupling_size_MHz": 17.5, "highest_NQR_line_MHz": 9.19}, "Cu2": {"Vzz_1e21_V_per_m2": 3.55, "asymmetry": 0.12, "Vzz_axis": "at 79° to its shortest bond (to Ga)", "isotope": "63Cu", "quadrupole_coupling_size_MHz": 18.9, "highest_NQR_line_MHz": 9.47}, "Cu3": {"Vzz_1e21_V_per_m2": 5.77, "asymmetry": 0.09, "Vzz_axis": "at 78° to its shortest bond (to Ga)", "isotope": "63Cu", "quadrupole_coupling_size_MHz": 30.7, "highest_NQR_line_MHz": 15.4}, "Cu4": {"Vzz_1e21_V_per_m2": -2.21, "asymmetry": 0.69, "Vzz_axis": "along b", "isotope": "63Cu", "quadrupole_coupling_size_MHz": 11.7, "highest_NQR_line_MHz": 6.32}, "Ga1": {"Vzz_1e21_V_per_m2": 4.73, "asymmetry": 0.79, "isotope": "69Ga", "quadrupole_coupling_size_MHz": 19.6, "highest_NQR_line_MHz": 10.8}, "Ga2": {"Vzz_1e21_V_per_m2": -2.82, "asymmetry": 0.06, "isotope": "69Ga", "quadrupole_coupling_size_MHz": 11.7, "highest_NQR_line_MHz": 5.83}, "Ga3": {"Vzz_1e21_V_per_m2": 2.89, "asymmetry": 0.4, "isotope": "69Ga", "quadrupole_coupling_size_MHz": 12.0, "highest_NQR_line_MHz": 6.14}, "Ga4": {"Vzz_1e21_V_per_m2": 7.12, "asymmetry": 0.06, "isotope": "69Ga", "quadrupole_coupling_size_MHz": 29.4, "highest_NQR_line_MHz": 14.7}, "Ga5": {"Vzz_1e21_V_per_m2": -3.19, "asymmetry": 0.81, "isotope": "69Ga", "quadrupole_coupling_size_MHz": 13.2, "highest_NQR_line_MHz": 7.28}, "Ga6": {"Vzz_1e21_V_per_m2": -2.39, "asymmetry": 0.35, "isotope": "69Ga", "quadrupole_coupling_size_MHz": 9.9, "highest_NQR_line_MHz": 5.05}, "Ga7": {"Vzz_1e21_V_per_m2": 7.02, "asymmetry": 0.65, "isotope": "69Ga", "quadrupole_coupling_size_MHz": 29.0, "highest_NQR_line_MHz": 15.5}, "Ga8": {"Vzz_1e21_V_per_m2": -3.26, "asymmetry": 0.2, "isotope": "69Ga", "quadrupole_coupling_size_MHz": 13.5, "highest_NQR_line_MHz": 6.79}}}, "ground_state": {"method": "r²SCAN", "program": "dft", "energy_above_hull_meV_per_atom": 30, "magnetic_order": "none"}, "notes_on_the_results": {"notes": ["By Löwdin's projections, Cu1's d orbitals hold 9.68 electrons, and dxy + dx²−y² − (dxz + dyz)/2 − dz² is −0.01, with z along the axis of Vzz; Cu2's d orbitals hold 9.68 electrons, and dxy + dx²−y² − (dxz + dyz)/2 − dz² is 0.00, with z along the axis of Vzz; Cu3's d orbitals hold 9.68 electrons, and dxy + dx²−y² − (dxz + dyz)/2 − dz² is +0.01, with z along the axis of Vzz. These counts move charge from anions to cations, so they compare only between sites with like neighbours, and to about 0.03 electron. A positive imbalance makes Vzz more positive, but uneven p orbitals, which aren't counted, often outweigh it.", "At La1, La2, La3, La4, La5, La6, Ga1, Ga2, Ga3, Ga4, Ga5, Ga6, Ga7 and Ga8, a coarser mesh of k-points may change the gradient by up to a quarter, or by 0.04 × 10²¹ V/m² where it is small.", "Where the asymmetry is near 1, Vzz's sign and axis say little."]}, "run_times": {"this_property": ["r²SCAN single point with electric field gradients, 2 runs (18 atoms): 93 s (225 k-points) and 2.1 min (480 k-points) on 16 vCPUs (Intel Xeon).", "r²SCAN single point (18 atoms, 225 k-points): 2.4 min on 16 vCPUs (Intel Xeon).", "Together these used 95 vCPU-minutes."]}}